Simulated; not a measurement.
{"formula": "Mn(SeO4)2", "space_group": "C2/m", "property": "magnetic ground state among collinear orders", "method": {"name": "r²SCAN+rVV10", "program": "dft", "known_error": "On insulators without a U in our tests, it told rightly whether a magnet has a net moment or is an antiferromagnet in 124 of 135, missed measured ordered moments by 0.4 μB on average, and gave an order to 9 of 22 that really have none. Its competing phases and elements may have used one too. Put on one zero, their energies agreed within 0.13 meV per atom in nine of ten, but about one magnetic run in fifty ended in another state."}, "notes": ["The moments are spins alone, and a site's is that within a sphere whose radius is about 0.4 of its atom's shortest bond.", "Without a U, the gap in r²SCAN+rVV10 of a compound with moments on an open d shell can be several times too narrow."], "caution": "Some of these results are doubtful; see the notes after them.", "structure": {"cell": {"a": 9.315, "b": 6.88, "c": 4.669, "beta": 99.77}, "sites": [["Mn", "2a", 0, 0, 0], ["Se", "4i", 0.2017, 0, 0.6599], ["O", "4i", 0.1675, 0, 0.2967], ["O", "4i", 0.373, 0, 0.7568], ["O", "8j", 0.1035, 0.1778, 0.7924]], "relaxed_in": "r²SCAN+rVV10", "starting_structure": "a calculated one from the Alexandria database"}, "values": {"magnetic_order": "antiferromagnetic", "kind_of_order_is_decided_in_this_method": true, "net_moment_μB_per_formula_unit": 0.0, "site_moments_μB": {"Mn": [2.57, -2.57]}, "list_of_orders": [{"order": "the ground state's order (spins opposed in all of the Mn–Mn pairs at 4.67 Å and all at 5.79 Å)", "energy_meV_per_magnetic_atom": -8.0}, {"order": "spins opposed in all of the Mn–Mn pairs at 4.67 Å and half at 5.79 Å", "energy_meV_per_magnetic_atom": -7.9}, {"order": "spins opposed in all of the Mn–Mn pairs at 4.67 Å and none at 5.79 Å", "energy_meV_per_magnetic_atom": -7.7}, {"order": "spins opposed in none of the Mn–Mn pairs at 4.67 Å and all at 5.79 Å", "energy_meV_per_magnetic_atom": -0.3}, {"order": "parallel spins", "energy_meV_per_magnetic_atom": 0}]}, "ground_state": {"method": "r²SCAN+rVV10", "program": "dft", "energy_above_hull_meV_per_atom": 172}, "notes_on_the_results": {"notes": ["By their coarse meshes of k-points, the list's energies can be several meV off.", "The crystal's relaxation moved far from the starting structure.", "Spins are opposed in all of the Mn–Mn pairs at 4.67 Å and in all at 5.79 Å.", "This is the lowest state found from 11 collinear starts. The list's distances and energies, per Mn, are from rougher runs with fewer k-points, on the structure relaxed from parallel spins. With the two compared states relaxed and with the full k-points, this state lies 8.0 meV per Mn below parallel spins. The list leaves out further states, from −0.2 up."]}}